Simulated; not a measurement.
{"formula": "SrAlON", "space_group": "Pca2_1", "property": "band gap under pressure", "method": {"name": "r²SCAN, from cells of slightly less and more volume with the shape and atoms relaxed, at 0 K", "program": "dft", "known_error": "In our tests of r²SCAN on nine mostly stiff crystals without moments, the gap's dE/d ln V was on average 1.0 eV from the measured one and its dE/dP 7 meV per GPa, though a soft crystal's error per GPa can be many times that."}, "notes": ["The remaining notes are on the crystal's structure and ground state.", "The gap in r²SCAN is typically 20 to 30% too narrow, by our tests."], "caution": "Some of these results are doubtful; see the notes after them.", "values": {"gap_slope_with_pressure_meV_per_GPa": null, "gap_slope_with_log_volume_eV": null, "least_direct_gap_slope_with_log_volume_eV": null, "hydrostatic_bulk_modulus_GPa": 114}, "structure": {"cell": {"a": 5.831, "b": 7.338, "c": 5.32}, "sites": [["Sr", "4a", 0.0543, 0.1718, 0], ["Al", "4a", 0.086, 0.593, 0.0047], ["O", "4a", 0.0012, 0.1638, 0.4882], ["N", "4a", 0.1367, 0.5443, 0.3428]], "relaxed_in": "r²SCAN", "starting_structure": "a calculated one from the Open Quantum Materials Database"}, "ground_state": {"method": "r²SCAN", "program": "dft", "energy_above_hull_meV_per_atom": 89, "band_gap_eV": 2.64, "magnetic_order": "none"}, "notes_on_the_results": {"notes": ["With 2% less and more volume (steps of 0.02 in ln V), and the shape and atoms relaxed, the pressure changes by +2.36 and −2.19 GPa, which is a bulk modulus of 114 GPa. Each 1% of volume changes a by 0.32%, b by 0.46% and c by 0.22%.", "The r²SCAN gap changes by +89 meV when squeezed and by −104 meV when stretched. Those make no single slope. The squeezed side alone gives a dE/d ln V of −4.46 eV and the stretched side −5.19, and neither counts as a result.", "The least direct gap changes by +84 meV when squeezed and by −103 meV when stretched. Those make no single slope. The squeezed side alone gives a dE/d ln V of −4.19 eV and the stretched side −5.16, and neither counts as a result."]}, "run_times": {"this_property": ["r²SCAN relaxation in a fixed cell, 6 runs (16 atoms, 160 k-points): from 10 s (1 step) to 22 s (5 steps) on 16 vCPUs (AMD EPYC), summing to 98 s.", "r²SCAN single point with band energies, 2 runs (16 atoms): 21 s (48 k-points, bands at 43 k-points) and 23 s (54 k-points, bands at 41 k-points) on 4 vCPUs (AMD EPYC).", "r²SCAN single point with band energies (16 atoms, 54 k-points, bands at 55 k-points): 10 s on 16 vCPUs (AMD EPYC).", "Together these used 32 vCPU-minutes."]}}